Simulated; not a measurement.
{"material": "amorphous SiO₂/largely crystalline HfO₂ with an oxide layer of 75% Ba and 25% V", "family": "dipole layers between amorphous silica and largely crystalline hafnia", "design": {"dopant": "V", "codopant": "Ba", "share": 75}, "added_cations_1e14_per_cm2": {"Ba": 5.44, "V": 1.81}, "method": "Learned potentials made this structure. NEP89 quenched the two films, and PET-MAD relaxed them, and then, with every mass set to 25 u, melted the middle of the stack at 5000 K, held it at 3200 K for 4.5 ps, cooled it to 1400 K in 9 ps and then to 100 K, and relaxed it. r²SCAN in our DFT code at 500 eV (PAW, Γ point, dipole correction) then relaxed it for up to 12 steps, towards 0.12 eV/Å. Atoms tagged 0 stayed where the potentials put them, and those tagged 2 moved as one body. The undoped stacks' and crystalline oxides' values were calculated beforehand in our DFT code, with the same PAW files. A threshold shift is the vacuum step of a blank, which is the same stack with a layer of HfO₂, less this stack's.", "check_against_measurements": {"summary": "This method missed its check against measured shifts twice. At first, against the stack with no layer, only three of La, Al, Y, Mg and Sc had the right sign, where four were asked. The blank was brought in after that, and Ti, Ta, Sr and three lanthanides were tried, the last with Y standing in for them in the melt. Differences between layers were then 0.32 V off (root mean square), where 0.25 was allowed and predicting no change gives 0.44. Against the blank, ten of the 11 shifts were too negative, and two of the three measured as positive weren't reproduced. The most negative shift was about twice the largest reported for it, and for the four new elements with negative measured shifts, differences were no better than predicting none. So the check supports a large change's direction, and not its size. Most measured doses are unknown, and two values are inferred from abstracts. The other elements, and the gap, thickness and energy, are unchecked.", "properties": {"threshold shift": {"bar": "missed, with differences between layers 0.32 V off, where 0.25 was allowed and predicting no change gives 0.44, and two of three measured positive shifts not reproduced", "least_change_taken_as_resolved": "0.75 V"}}}, "limits": "There is no silicon channel, gate metal or fixed charge, and the layer was put at the interface by hand. The potentials have no explicit long-range electrostatics. PET-MAD's energies favour large dipoles more than r²SCAN's do, so it probably exaggerates differences between layers. The slab's free faces can set its gap. The melt's height is fixed by an assumed volume for each oxide, which the added thickness mostly repeats.", "zero_of_the_shifts": "The blank only adds HfO₂ to HfO₂, which should shift nothing, yet its vacuum step lies 0.26 ± 0.05 V from that of the stack with no layer, for an unknown cause. So the zero of these shifts is unsure by about that much, and those from the blank were mostly more negative than the measured ones.", "cells": 128, "threshold_shift_V": {"mean": -1.229, "standard_error": 0.091}, "added_thickness_angstrom": {"mean": 3.204, "standard_error": 0.028}, "slab_gap_r2SCAN_plus_HSE06_opening_eV": {"mean": 3.51, "standard_error": 0.102}, "energy_per_cation_from_crystalline_oxide_eV": {"mean": -1.45, "standard_error": 0.031}, "single_cells_shifts_V": [-2.53, -1.95, -3.52, -1.21, -1.72, 0.08, -0.02, -3.06, -1.12, -1.17, -2.34, -1.41, -1.02, -0.91, -0.31, 1.53, -2.08, -2.23, -0.7, -0.1, -1.71, -2.9, -0.1, -0.99, -2.03, 0.4, -1.46, -1.03, -1.65, 0.0, -0.43, -1.32, -2.0, -3.29, -1.39, -0.97, -0.69, 0.65, -2.19, -2.19, -1.53, 0.31, -1.59, -3.85, -1.64, -1.28, -0.89, 0.76, -0.46, -0.76, -4.0, -2.1, 0.17, -1.3, -1.72, -1.87, -2.09, -1.77, -1.18, -1.34, 0.38, -1.89, -1.02, -1.63, -1.15, -1.45, -0.28, -1.51, -0.89, -1.71, -0.08, -0.81, -0.16, -2.54, 0.47, -1.46, -1.15, -0.36, -3.26, -0.3, -1.12, -0.9, -1.5, -1.25, -0.79, -3.5, 0.4, -0.65, -1.64, -0.96, -1.33, -0.92, -1.17, -0.91, -0.5, -1.55, -1.87, -2.37, -0.38, -2.71, -1.08, -0.19, -0.73, -0.4, 0.84, -3.32, -1.24, -1.31, -0.33, -1.66, -1.14, -1.14, -0.51, -1.32, -1.15, -1.42, -0.83, -2.2, -2.64, -1.66, -1.42, -1.39, 1.0, -1.61, -2.7, -2.31, -0.27, 0.35], "report": "Means over 128 cells, each ± its standard error. Learned potentials melted, quenched and relaxed them, and r²SCAN relaxed their middles further.\nThreshold shift from the blank: −1.23 ± 0.09 V. Single cells scatter by 1.03 V, with quartiles of −1.72, −1.22 and −0.62 V.\nThat is a dipole of −0.45 ± 0.03 D for each added cation, counted positive where the hafnia's side is positive.\nFrom the stack with no layer, the shift would be −0.96 ± 0.09 V. The check against measurements didn't settle which zero is better.\nFormal ionic charges on the same atoms, with no electronic screening, would give −2.06 ± 0.34 V from the blank.\nIn 4 of the cells, HSE06 at fixed atoms moves the shift by −0.05 ± 0.01 V. That isn't included.\nNo measured shift was compared for Ba.\nNo measured shift was compared for V.\nBa: effective coordination number 5.6, with Ba–O bonds of 2.71 Å. Of its oxygens, 47% also bind Si and 50% Hf. Its depths have a standard deviation of 2.1 Å.\nV: effective coordination number 3.9, with V–O bonds of 1.72 Å. Of its oxygens, 17% also bind Si and 48% Hf. Its depths have a standard deviation of 1.5 Å.\nAgainst the stack with no layer, Si–O–Si bridges change by −0.4 ± 0.2 a cell, and oxygens on just one Si by +1.1 ± 0.3. Against the blank, whose HfO₂ itself opens about two bridges, they change by +1.6 ± 0.2 and −3.0 ± 0.3.\nThickness added to the stack with no layer: +3.20 ± 0.03 Å. The melt was held 3.21 Å taller, by an assumed 44.2 Å³ for each added cation with its oxygen, so this thickness mostly repeats an input.\nGap of the whole slab: 3.51 ± 0.10 eV, against 5.09 in the blank. It is r²SCAN's mean of 2.36 eV, plus the 1.15 eV that HSE06 adds in 4 of the cells.\nIn r²SCAN the highest filled state lies 94% on O, with 33% in the two unmelted outer layers. In r²SCAN the lowest empty state lies 66% on V, 29% on O, with 3% in the two unmelted outer layers. A state's shares are as our DFT code divides it among the atoms, and another division would give other shares.\nEnergy to take in a cation from BaO (space group 225, relaxed in r²SCAN in VASP) and V₂O₅ (space group 59, relaxed in r²SCAN in VASP): −1.45 ± 0.03 eV. It includes what the fast quench leaves in the glass.\nr²SCAN's root mean square force on the melted atoms was 0.30 eV/Å before it relaxed them. The largest force left in a cell has a median of 0.11 eV/Å, and is at most 1.44.", "run_times": ["melt and quench of 2 cells with the learned potential PET-MAD, 64 runs (163 atoms): 2,195 to 5,053 s each on 4 vCPUs (AMD EPYC, Intel Xeon).", "r²SCAN relaxation in our DFT code, 128 runs (163 atoms): 127 to 901 s each on 16 vCPUs (AMD EPYC, Intel Xeon).", "HSE06 single point in our DFT code, 4 runs (163 atoms): 440 to 866 s each on 16 vCPUs (AMD EPYC, Intel Xeon)."]}